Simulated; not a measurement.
{"formula": "Ag5SbS4", "space_group": "Cmc2_1", "property": "self-trapping of a carrier as a small polaron", "of": {"carrier": "electron"}, "method": {"name": "r²SCAN supercell at one k-point, searched from several distortions in PBEsol, with the carrier's self-interaction avoided by taking its energy from an orbital of the distorted, neutral cell and its forces from a run with a twentieth of it, and corrected for the cell's size", "program": "VASP 6.6.1, with our DFT code for the permittivities, and pydefect 0.10.1 for the correction", "known_error": "In 34 cases in oxides and halides, of which only three were free holes, it agreed with measurement on whether a carrier traps itself."}, "notes": ["A starting distortion around a single atom was calculated for Ag and Sb, and for no other element.", "Only a few of the crystal's bonds and sites were distorted, so a trap elsewhere isn't ruled out.", "The values leave out spin–orbit coupling.", "The remaining notes are on the crystal's structure and ground state.", "r²SCAN puts Cu's and Ag's filled d levels too high, so such a compound's gap is typically 0.6 to 1.1 eV too narrow, and can close."], "structure": {"cell": {"a": 7.79, "b": 12.387, "c": 8.811}, "sites": [["Ag", "4a", 0, 0.1426, 0], ["Ag", "8b", 0.1927, 0.0592, 0.3485], ["Ag", "8b", 0.1845, 0.3776, 0.161], ["Sb", "4a", 0, 0.3267, 0.5645], ["S", "4a", 0, 0.0254, 0.6522], ["S", "4a", 0, 0.4843, 0.9713], ["S", "8b", 0.2318, 0.2659, 0.3974]], "relaxed_in": "r²SCAN", "starting_structure": "a measured one from the Crystallography Open Database"}, "values": {"trapping_energy_eV": 0.0}, "ground_state": {"method": "r²SCAN", "program": "our DFT code", "energy_above_hull_meV_per_atom": 8, "magnetic_order": "none"}, "notes_on_the_results": {"notes": ["The supercell has 60 atoms, and its images lie 11.5 Å apart. In that cell, at one mean-value k-point, away from Γ, VASP relaxed five starting distortions with PBEsol, in which none bound the electron, and then the likeliest of them with r²SCAN. In r²SCAN, at that k-point, the undistorted cell's lowest empty orbital is 36% on S, 33% on Sb and 32% on Ag, counting only what lies within spheres about the atoms, which would miss much of it if it is s-like.", "No self-trapped electron was found. Held on and around one Sb (one with 3 S neighbours), it costs 0.33 eV more than a free electron at the conduction-band bottom, and is on the verge of spreading out. So the trapping energy is given as 0. A large polaron, wider than the cell, isn't ruled out."]}, "run_times": {"this_property": ["Our DFT code, r²SCAN single point (20 atoms, 36 k-points): 21 s on 4 vCPUs (AMD EPYC).", "Our DFT code, r²SCAN DFPT Γ-point phonons, permittivity and Born charges with their ground state (20 atoms, 60 k-points, further k-points of its own for the field's response): 5.0 min on 16 vCPUs (AMD EPYC).", "Our DFT code, r²SCAN DFPT Γ-point phonons with their ground state (20 atoms, 240 k-points): 7.7 min on 16 vCPUs (AMD EPYC).", "pydefect, finite-size charge corrections, 2 runs: 3 s each on 4 vCPUs (AMD EPYC)."]}}